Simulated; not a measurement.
{"material": "amorphous SiO₂/largely crystalline HfO₂ with an oxide layer of 50% Y and 50% Zr", "family": "dipole layers between amorphous silica and largely crystalline hafnia", "design": {"dopant": "Y", "codopant": "Zr", "share": 50}, "added_cations_1e14_per_cm2": {"Y": 3.63, "Zr": 3.63}, "method": "Learned potentials made this structure. NEP89 quenched the two films, and PET-MAD relaxed them, and then, with every mass set to 25 u, melted the middle of the stack at 5000 K, held it at 3200 K for 4.5 ps, cooled it to 1400 K in 9 ps and then to 100 K, and relaxed it. r²SCAN at 500 eV (PAW, Γ point, dipole correction) then relaxed it for up to 12 steps, towards 0.12 eV/Å. Atoms tagged 0 stayed where the potentials put them, and those tagged 2 moved as one body. The undoped stacks' and crystalline oxides' values were calculated beforehand in the DFT code, with the same PAW files. A threshold shift is the vacuum step of a blank, which is the same stack with a layer of HfO₂, less this stack's.", "check_against_measurements": "This method missed its check: for six elements, differences between mean shifts were 0.32 V off, where 0.25 was allowed and predicting no change gives 0.44. That supports a large change's direction, and not its size. The other quantities are unchecked. Measured with Y alone, in other stacks: −0.14 V for 0.1 nm of its oxide, and −0.22 V for 0.7 nm (Zheng et al., IEEE Transactions on Electron Devices, 2022). No measured shift was compared for Zr.", "limits": "There is no silicon channel, gate metal or fixed charge, and the layer was put at the interface by hand. The potentials have no explicit long-range electrostatics. PET-MAD's energies favour large dipoles more than r²SCAN's do, so it probably exaggerates differences between layers. The slab's free faces can set its gap. The melt's height is fixed by an assumed volume for each oxide, which the added thickness mostly repeats.", "note": "This is one small glass. Its step scatters from glass to glass by 0.6 to 1.2 V, depending on the layer, so only the mean of many is a prediction. A state's shares are as the DFT code divides it among the atoms, and another division would give other shares.", "zero_of_the_shifts": "The blank only adds HfO₂ to HfO₂, which should shift nothing, yet its vacuum step lies 0.26 ± 0.05 V from that of the stack with no layer, for an unknown cause. So the zero of these shifts is unsure by about that much, and those from the blank were mostly more negative than the measured ones.", "threshold_shift_of_all_cells_V": {"mean": -0.286, "standard_error": 0.068, "cells": 128, "mean_from_the_stack_with_no_layer": -0.021}, "r2SCAN": {"vacuum_step_hafnia_less_silica_eV": -0.001, "slab_gap_eV": 3.97, "highest_filled_state_shares": {"O": 0.96, "Si": 0.0, "Hf": 0.04, "Y": 0.0, "Zr": 0.0}, "lowest_empty_state_shares": {"O": 0.54, "Si": 0.05, "Hf": 0.11, "Y": 0.08, "Zr": 0.22}, "threshold_shift_V": -1.229, "largest_force_left_eV_per_angstrom": 0.101, "dopants": {"Y": {"effective_coordination_number": 5.29, "oxygen_bond_angstrom": 2.261, "share_of_its_oxygens_on_Si": 0.04, "share_of_its_oxygens_on_Hf": 0.91}, "Zr": {"effective_coordination_number": 4.52, "oxygen_bond_angstrom": 2.044, "share_of_its_oxygens_on_Si": 0.18, "share_of_its_oxygens_on_Hf": 0.65}}, "Si_O_Si_bridges": 47, "oxygens_on_one_Si": 2, "O_O_bonds": 0}, "structure_from_the_learned_potentials": {"cell_angstrom": [10.5, 10.5, 29.0], "elements": "O Si O O Si Si O O O O O Si O Si O Si O O Si O O O O Si Si O Si O Si O Si O O O Si Si O O Si O O O Si O Si O Si Si Si O O O Si Si O O O Si O O O O O O O Si O O O O O O O O O Hf Hf O O O O O O O O Hf O O O O O O O Hf O O O O O O Hf Hf O O O O Hf O Hf Hf O O O Hf Hf O O O O Hf O O O Hf O Hf O O O Hf Hf Hf O Hf O Hf O Hf Hf Hf Hf O O Hf Y O Y Zr O O O O O O O O Zr Y Y Zr O Zr O O O O", "tags": "1000001100100110001011011011110010101011100100010011000011100010000010102122111222221221122212122111122111111221111212211121222222222211112211111111111111111111111111", "positions_angstrom": [[8.41, 9.404, 9.447], [5.124, 1.172, 6.04], [5.323, 3.706, 8.378], [8.865, 1.651, 5.743], [7.66, 2.62, 6.262], [10.136, 1.412, 6.713], [7.966, 1.124, 12.087], [3.864, 0.596, 10.098], [8.237, 4.099, 6.01], [4.528, 6.225, 8.384], [10.35, 7.745, 12.518], [8.641, 9.618, 7.87], [7.549, 8.554, 5.019], [3.835, 1.386, 11.516], [2.518, 0.817, 12.298], [0.167, 6.698, 8.404], [8.772, 8.165, 7.168], [3.753, 8.69, 8.845], [2.945, 10.042, 9.249], [9.89, 0.076, 7.592], [1.516, 2.598, 9.803], [5.225, 1.14, 12.312], [0.75, 8.021, 7.608], [9.541, 6.973, 11.384], [1.482, 10.036, 11.911], [2.434, 0.303, 7.904], [7.295, 8.629, 10.34], [3.438, 5.124, 16.446], [2.38, 3.69, 10.67], [3.198, 4.644, 9.715], [5.025, 7.752, 8.429], [9.002, 6.321, 5.2], [6.332, 1.754, 10.074], [10.246, 2.674, 7.742], [9.514, 1.352, 11.682], [6.013, 2.256, 8.575], [10.492, 0.144, 12.148], [3.163, 4.462, 6.981], [10.446, 2.662, 9.328], [9.385, 5.464, 12.005], [6.46, 9.73, 11.162], [3.552, 1.296, 5.66], [1.809, 5.321, 6.679], [8.688, 5.83, 19.078], [9.44, 5.14, 6.228], [1.423, 5.681, 8.232], [2.34, 0.419, 6.294], [10.249, 4.2, 11.563], [8.935, 7.883, 5.56], [7.305, 10.165, 7.146], [0.943, 0.564, 15.327], [9.875, 4.022, 9.982], [4.047, 4.688, 8.373], [1.264, 8.144, 6.059], [5.156, 1.198, 7.678], [0.493, 4.634, 5.958], [6.234, 7.825, 9.466], [6.539, 0.823, 11.397], [9.665, 1.446, 10.062], [9.471, 5.82, 7.706], [0.996, 1.225, 5.888], [10.416, 8.448, 5.155], [8.049, 7.578, 11.279], [2.024, 6.709, 5.812], [6.22, 2.295, 5.55], [6.49, 9.203, 6.097], [7.465, 2.416, 7.866], [5.609, 8.139, 6.953], [10.288, 7.022, 9.937], [2.268, 9.375, 5.772], [1.775, 9.649, 10.353], [5.518, 10.246, 5.363], [4.371, 5.023, 23.932], [9.794, 3.16, 18.505], [6.855, 10.272, 22.164], [8.33, 3.272, 23.551], [7.012, 6.736, 19.658], [5.654, 1.385, 20.349], [5.472, 3.765, 15.703], [1.605, 3.269, 22.165], [4.373, 8.521, 23.928], [6.852, 3.273, 22.168], [9.578, 3.28, 21.964], [4.373, 1.522, 23.928], [3.396, 4.661, 19.384], [5.74, 5.023, 22.458], [4.331, 10.274, 21.971], [5.166, 6.383, 14.357], [5.796, 5.154, 20.421], [1.606, 6.769, 22.167], [1.931, 1.517, 23.978], [9.625, 1.524, 23.917], [0.128, 1.635, 20.374], [0.492, 5.019, 22.45], [0.196, 8.553, 20.272], [7.185, 8.523, 23.979], [1.93, 5.016, 23.98], [0.722, 5.282, 17.686], [5.759, 8.356, 20.358], [3.086, 2.07, 19.88], [5.555, 5.941, 16.199], [0.495, 8.518, 22.448], [4.327, 6.774, 21.973], [0.536, 5.173, 20.384], [4.369, 9.575, 14.596], [6.99, 3.255, 19.045], [8.349, 8.882, 16.991], [9.129, 2.841, 16.153], [5.036, 9.37, 16.549], [0.496, 1.518, 22.447], [7.186, 1.521, 23.978], [9.377, 0.081, 17.608], [8.177, 0.846, 19.831], [0.018, 6.788, 19.283], [3.09, 0.816, 18.394], [1.931, 8.52, 23.979], [2.065, 7.292, 18.739], [6.854, 6.772, 22.169], [1.608, 10.269, 22.162], [4.866, 3.272, 19.78], [3.892, 7.667, 16.457], [6.661, 10.477, 17.405], [9.624, 5.024, 23.924], [8.66, 2.766, 20.041], [9.626, 8.52, 23.919], [8.331, 6.77, 23.552], [4.326, 3.277, 21.973], [9.578, 6.773, 21.963], [7.184, 5.022, 23.981], [3.076, 3.268, 23.557], [8.332, 10.27, 23.549], [5.743, 1.521, 22.457], [9.581, 10.272, 21.963], [3.078, 10.268, 23.555], [1.901, 2.514, 17.314], [3.653, 3.118, 16.187], [5.599, 6.542, 18.311], [6.375, 10.179, 19.494], [3.077, 6.768, 23.557], [5.744, 8.522, 22.456], [10.017, 10.341, 19.636], [3.688, 0.639, 16.394], [1.207, 0.214, 18.439], [2.12, 6.534, 16.911], [3.549, 7.67, 14.105], [7.936, 8.658, 19.115], [6.883, 2.729, 16.949], [9.312, 4.836, 16.874], [1.598, 7.318, 15.152], [7.356, 5.022, 16.748], [1.364, 4.493, 11.658], [4.698, 2.457, 17.869], [4.446, 9.793, 18.549], [3.108, 2.388, 14.454], [6.582, 8.018, 16.348], [9.95, 2.794, 12.321], [0.09, 1.51, 16.82], [1.472, 3.518, 19.381], [3.904, 6.724, 19.79], [2.746, 0.472, 14.535], [9.667, 5.75, 15.146], [10.19, 7.522, 14.514], [3.581, 2.953, 11.443], [9.042, 8.936, 15.127], [9.874, 7.561, 17.399], [2.035, 9.126, 13.118]]}, "structure_after_r2SCAN": {"cell_angstrom": [10.5, 10.5, 29.0], "elements": "O Si O O Si Si O O O O O Si O Si O Si O O Si O O O O Si Si O Si O Si O Si O O O Si Si O O Si O O O Si O Si O Si Si Si O O O Si Si O O O Si O O O O O O O Si O O O O O O O O O Hf Hf O O O O O O O O Hf O O O O O O O Hf O O O O O O Hf Hf O O O O Hf O Hf Hf O O O Hf Hf O O O O Hf O O O Hf O Hf O O O Hf Hf Hf O Hf O Hf O Hf Hf Hf Hf O O Hf Y O Y Zr O O O O O O O O Zr Y Y Zr O Zr O O O O", "tags": "1000001100100110001011011011110010101011100100010011000011100010000010102122111222221221122212122111122111111221111212211121222222222211112211111111111111111111111111", "positions_angstrom": [[8.416, 9.398, 9.441], [5.124, 1.172, 6.04], [5.323, 3.706, 8.378], [8.865, 1.651, 5.743], [7.66, 2.62, 6.262], [10.136, 1.412, 6.713], [7.978, 1.106, 12.08], [3.868, 0.595, 10.106], [8.237, 4.099, 6.01], [4.528, 6.225, 8.384], [10.333, 7.72, 12.57], [8.641, 9.618, 7.87], [7.549, 8.554, 5.019], [3.838, 1.372, 11.538], [2.53, 0.806, 12.322], [0.167, 6.698, 8.404], [8.772, 8.165, 7.168], [3.753, 8.69, 8.845], [2.944, 10.044, 9.262], [9.89, 0.076, 7.592], [1.53, 2.583, 9.779], [5.243, 1.137, 12.306], [0.75, 8.021, 7.608], [9.552, 6.969, 11.406], [1.507, 10.016, 11.945], [2.434, 0.303, 7.904], [7.305, 8.622, 10.336], [3.389, 5.107, 16.481], [2.383, 3.668, 10.664], [3.198, 4.633, 9.713], [5.025, 7.752, 8.429], [9.002, 6.321, 5.2], [6.345, 1.756, 10.067], [10.246, 2.674, 7.742], [9.532, 1.329, 11.689], [6.013, 2.256, 8.575], [10.514, 0.132, 12.16], [3.163, 4.462, 6.981], [10.453, 2.643, 9.332], [9.381, 5.448, 11.992], [6.467, 9.735, 11.132], [3.552, 1.296, 5.66], [1.809, 5.321, 6.679], [8.656, 5.851, 19.147], [9.44, 5.14, 6.228], [1.423, 5.681, 8.232], [2.34, 0.419, 6.294], [10.241, 4.183, 11.56], [8.935, 7.883, 5.56], [7.305, 10.165, 7.146], [0.927, 0.561, 15.38], [9.874, 3.999, 9.978], [4.047, 4.688, 8.373], [1.264, 8.144, 6.059], [5.156, 1.198, 7.678], [0.493, 4.634, 5.958], [6.237, 7.82, 9.461], [6.55, 0.822, 11.389], [9.683, 1.422, 10.066], [9.471, 5.82, 7.706], [0.996, 1.225, 5.888], [10.416, 8.448, 5.155], [8.056, 7.569, 11.271], [2.024, 6.709, 5.812], [6.22, 2.295, 5.55], [6.49, 9.203, 6.097], [7.465, 2.416, 7.866], [5.609, 8.139, 6.953], [10.296, 7.017, 9.943], [2.268, 9.375, 5.772], [1.785, 9.647, 10.37], [5.518, 10.246, 5.363], [4.305, 5.03, 24.019], [9.758, 3.173, 18.58], [6.789, 10.279, 22.252], [8.264, 3.28, 23.639], [6.985, 6.744, 19.761], [5.613, 1.39, 20.429], [5.464, 3.737, 15.826], [1.539, 3.276, 22.253], [4.307, 8.528, 24.016], [6.786, 3.28, 22.256], [9.512, 3.288, 22.051], [4.307, 1.529, 24.016], [3.374, 4.664, 19.43], [5.674, 5.03, 22.546], [4.264, 10.281, 22.059], [5.199, 6.388, 14.458], [5.757, 5.162, 20.505], [1.539, 6.776, 22.255], [1.865, 1.524, 24.066], [9.559, 1.532, 24.005], [0.073, 1.65, 20.454], [0.426, 5.027, 22.538], [0.146, 8.56, 20.356], [7.119, 8.531, 24.067], [1.864, 5.024, 24.068], [0.698, 5.288, 17.775], [5.724, 8.359, 20.441], [3.049, 2.077, 19.958], [5.549, 5.921, 16.296], [0.429, 8.525, 22.536], [4.261, 6.782, 22.061], [0.494, 5.175, 20.469], [4.373, 9.559, 14.675], [6.958, 3.253, 19.113], [8.343, 8.88, 17.074], [9.113, 2.808, 16.23], [5.018, 9.367, 16.641], [0.429, 1.526, 22.535], [7.12, 1.528, 24.066], [9.351, 0.085, 17.678], [8.142, 0.855, 19.897], [0.006, 6.79, 19.37], [3.064, 0.822, 18.478], [1.865, 8.528, 24.067], [2.044, 7.288, 18.82], [6.788, 6.779, 22.257], [1.542, 10.277, 22.25], [4.832, 3.274, 19.858], [3.882, 7.653, 16.545], [6.626, 10.527, 17.47], [9.558, 5.032, 24.012], [8.628, 2.773, 20.122], [9.559, 8.528, 24.007], [8.265, 6.778, 23.64], [4.259, 3.285, 22.061], [9.512, 6.78, 22.051], [7.117, 5.029, 24.069], [3.01, 3.275, 23.645], [8.266, 10.278, 23.637], [5.676, 1.529, 22.545], [9.515, 10.28, 22.051], [3.012, 10.276, 23.642], [1.884, 2.509, 17.395], [3.632, 3.109, 16.264], [5.598, 6.539, 18.387], [6.341, 10.191, 19.579], [3.011, 6.775, 23.645], [5.677, 8.53, 22.544], [9.982, 10.351, 19.723], [3.626, 0.603, 16.474], [1.17, 0.236, 18.529], [2.096, 6.529, 16.988], [3.564, 7.643, 14.202], [7.891, 8.673, 19.181], [6.864, 2.642, 17.036], [9.288, 4.798, 16.972], [1.585, 7.343, 15.233], [7.355, 5.026, 16.796], [1.357, 4.463, 11.639], [4.652, 2.429, 17.948], [4.427, 9.797, 18.631], [3.156, 2.345, 14.508], [6.563, 8.037, 16.441], [9.95, 2.778, 12.319], [0.081, 1.495, 16.895], [1.439, 3.526, 19.463], [3.889, 6.73, 19.871], [2.738, 0.446, 14.614], [9.702, 5.71, 15.23], [10.174, 7.489, 14.597], [3.578, 2.939, 11.449], [9.038, 8.917, 15.204], [9.862, 7.579, 17.486], [2.059, 9.108, 13.142]]}, "run_times": ["melt and quench of 2 cells with the learned potential PET-MAD, 64 runs (166 atoms): 2,063 to 6,118 s each on 4 vCPUs (AMD EPYC, Intel Xeon).", "r²SCAN relaxation, 128 runs (166 atoms): 125 to 1,102 s each on 16 vCPUs (AMD EPYC, Intel Xeon).", "HSE06 single point, 4 runs (166 atoms): 423 to 1,475 s each on 16 vCPUs (AMD EPYC, Intel Xeon)."]}